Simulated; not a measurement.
{"material": "amorphous Al₇₀Si₁₄Hf₉La₇ oxynitride with 16% N", "nominal_atomic_percent": {"Al": 28.05, "Hf": 3.61, "La": 2.81, "N": 9.59, "O": 50.34, "Si": 5.61}, "how_its_cells_were_made": "The learned potential PET-MAD-S 1.6 cooled 6 melts of about 102 atoms (starting temperature 3500 to 4000 K) at 77 to 88 K/ps, with its pressure corrected to DFT's, to 45% of their starting temperature, and then to 300 K in a few ps. VASP, in r²SCAN+rVV10 without spin, then relaxed each glass's atoms and volume at 0 K. Springs kept the hot anions from pairing. So fast a quench leaves more disorder than a real glass has, and the composition may really crystallise or unmix.", "cells": 6, "density": {"method": "The volume that VASP's r²SCAN+rVV10 gave after the learned potential's quench.", "known_error": "It was 4% from the measured density (root mean square) in 45 oxide glasses and dense films.", "g_per_cm3": 4.09}, "thermal_conductivity": {"method": "Calculated by the harmonic theory of Allen and Feldman, in r²SCAN+rVV10 without spin, by our plane-wave PAW DFT code. That relaxed each cell's atoms again at its volume, to 0.003 eV/Å, and found its force constants by perturbation theory, at 500 eV and Γ. They were interpolated to 4×4×4 wavevectors, with the long-ranged forces of the Born charges. A mode's diffusivity sums its couplings to the others by the heat flux, and we gave that sum's delta function a Gaussian's standard deviation of 1.4 to 1.5 meV, which is four spacings of the lower half of the modes. The modes have Bose–Einstein statistics, and the structure is frozen at every temperature. Anharmonicity, the long free paths of sound waves, any electrons' heat and a film's interfaces are left out.", "known_error": "It usually reads low, and it failed its check on films. For about 55 bulk oxide glasses at room temperature, it gave a median 0.8 of the measured value, and 0.65 to 1.1 for eight in ten. About a quarter of those were measured as diffusivities, which we multiplied by our own heat capacities. For 19 oxide and nitride films the median was 0.8 too, but that range was 0.5 to 1.6, and it predicted the changes between one laboratory's films no better than assuming none. In–Zn and In–Ga–Zn oxides read 0.45 to 0.75, and no oxide of Hf or Zr could be checked. Other temperatures are nearly unchecked, and the cold values can be much lower still, as Si₃N₄'s was at 100 K.", "numerical_tests": "In tests on three to fourteen oxide cells each, other k-points, a higher cutoff or HSE06 moved the value at 300 K by under 2%. Twice the atoms moved Al₂O₃'s by 2%, and SiO₂'s by −1 ± 8%. VASP's force constants, with our own sum, agreed within 3% in two cells.", "at_300_k_w_per_m_k": 1.1, "its_standard_error_over_the_cells": 0.02, "by_cell_at_300_k_w_per_m_k": {"1": 1.09, "2": 1.13, "3": 1.17, "4": 1.07, "5": 1.07, "6": 1.04}, "thermal_diffusivity_at_300_k_mm2_per_s": 0.474, "by_temperature_w_per_m_k": {"100 K": 0.43, "150 K": 0.672, "200 K": 0.857, "250 K": 0.994, "300 K": 1.1, "400 K": 1.23, "500 K": 1.3, "600 K": 1.35}}, "minimum_thermal_conductivity": {"method": "Cahill and Pohl's formula, for comparison, with the speeds of sound from Voigt's averages of VASP's r²SCAN+rVV10 elastic constants. For those a learned potential proposed how the ions follow a strain.", "known_error": "For about 75 oxides and nitrides, the value at 300 K was a median 1.0 times the measured one, and 0.7 to 1.6 for eight in ten. Such cells' Young's moduli average about a fifth under the measured ones, so the speeds are probably a tenth low.", "longitudinal_and_transverse_speeds_km_per_s": [6.89, 3.75], "at_300_k_w_per_m_k": 1.3, "at_high_temperature_w_per_m_k": 1.6}, "thermodynamics": {"method": "Our harmonic sums over the same r²SCAN+rVV10 modes of our DFT code, at constant volume.", "known_error": "They weren't checked against measurements. They leave out anharmonicity, expansion, the glass transition and the configurational entropy.", "heat_capacity_j_per_g_k": {"100 K": 0.182, "150 K": 0.304, "200 K": 0.41, "250 K": 0.497, "300 K": 0.566, "400 K": 0.662, "500 K": 0.721, "600 K": 0.759}, "vibrational_entropy_at_300_k_j_per_k_and_mole_of_atoms": 14.5, "zero_point_energy_mev_per_atom": 88.9}, "vibrations": {"method": "Our sums over the same harmonic r²SCAN+rVV10 modes and Allen–Feldman diffusivities of our DFT code, with the cells pooled. A participation ratio is 1 where all atoms share a mode's energy equally.", "known_error": "They weren't checked against measurements. In four cells of various glasses, VASP's wavenumbers agreed within about 5 cm⁻¹ (root mean square). So small a cell describes the lowest band poorly, and overstates a localised mode's participation ratio.", "columns": ["per cent of the modes", "their mean diffusivity in mm²/s", "per cent of the conductivity at 300 K", "their mean participation ratio at Γ", "per cent of the infrared intensity at Γ, by the Born charges of every cell"], "by_wavenumber_per_cm": {"0 to 100": [4.4, 0.72, 10.1, 0.13, 0.6], "100 to 200": [11.9, 0.556, 20.4, 0.34, 2.8], "200 to 300": [14.4, 0.559, 23.0, 0.48, 5.0], "300 to 400": [13.9, 0.515, 18.4, 0.47, 9.0], "400 to 500": [11.7, 0.444, 11.6, 0.44, 10.4], "500 to 600": [11.3, 0.361, 7.7, 0.39, 14.2], "600 to 700": [10.0, 0.291, 4.5, 0.33, 16.8], "700 to 800": [8.1, 0.226, 2.2, 0.23, 16.8], "800 to 900": [7.1, 0.217, 1.5, 0.18, 12.2], "900 to 1000": [4.3, 0.179, 0.6, 0.11, 6.0], "1000 to 1100": [2.3, 0.149, 0.2, 0.06, 4.9], "1100 to 1200": [0.5, 0.074, 0.0, 0.03, 1.1], "1200 to 1300": [0.1, 0.037, 0.0, 0.02, 0.2]}}, "dielectric_response": {"method": "Perturbation theory in r²SCAN+rVV10 by our DFT code, on a shifted 2×2×2 mesh, with the ions' part from the harmonic modes at Γ. One soft mode can dominate that part in a cell, so these are medians over every cell.", "known_error": "These weren't themselves checked against measurements. In 356 oxide cells both constants were a median 2% above those of a method in VASP, whose static constant erred by about 25% against measured oxides. That one was 1.6 to 1.8 times too high for five of nine films with much La or Zr, and only 0.4 to 0.6 of the four highest measured constants, those of Nb₂O₅, SrTa₂O₆, LaLuO₃ and a bismuth borate.", "electronic_dielectric_constant": 3.25, "static_dielectric_constant": 10.3, "mean_born_charges_e": {"Al": 2.76, "Hf": 4.44, "La": 4.0, "N": -2.27, "O": -1.99, "Si": 3.16}}, "run_times": ["r²SCAN+rVV10 relaxation, perturbation theory with a field and Allen–Feldman sums in our DFT code, 6 runs (100 to 105 atoms): 400 to 516 s each on 16 vCPUs (AMD EPYC)."]}